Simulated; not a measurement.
{"formula": "ZrO2", "space_group": "P4_2/nmc", "property": "point defect", "of": {"defect": "interstitial P"}, "method": {"name": "HSE06 supercell at one k-point, with the atoms relaxed from where r²SCAN left them after a search in PBEsol, and corrected for its size", "program": "VASP 6.6.1, with our DFT code for the band gap and the permittivities, and pydefect 0.10.1 for the correction", "known_error": "This sort of defect wasn't checked systematically, but donors' levels deeper than 0.1 eV were 0.3 eV from measured ones on average, and anion vacancies' 0.5 eV; those tests had no relaxation in the hybrid. This method failed a later check on impurities of many sorts, though it would have passed without the cases in Ge. It missed 11 of 52 measured levels, and we allowed at most a fifth. With each missed one put at a band edge, it was off by 17% of the gap on average, and a guess of mid-gap by 24%. That leaves out 54 more, which it hadn't settled or hadn't been run for. Of the 33 in hosts other than Ge it missed 2, and was off by 9%, against that guess's 24%."}, "notes": ["Charges from +5 to −3 were calculated, in a supercell of 60 atoms whose images lie 9.6 Å apart. There, at one mean-value k-point, away from Γ, VASP relaxed 30 defect structures with PBEsol, and then, with r²SCAN, the best at each charge that the defect held. A relaxation stops, often at its first step in the second functional, once it is predicted to gain under 4 meV more in the first or 8 meV in the second, and that gain is counted. One that runs out of steps may have up to 50 meV left. The size correction (after Kumagai and Oba) uses a static permittivity of 18 to 75 by axis.", "Each charge's spin was chosen at a k-point that splits degenerate levels, and in PBEsol unless another came close there, so a higher one may be the true one. Only its likeliest places were calculated, so a lower one may have been missed. Only the nearest neighbours are listed, so longer bonds may be left out.", "The remaining notes are on the crystal's structure and ground state.", "The gap in r²SCAN is typically 20 to 30% too narrow, by our tests."], "caution": "Some of these results are doubtful; see the notes after them.", "structure": {"origin_choice": 2, "cell": {"a": 3.601, "c": 5.228}, "sites": [["Zr", "2a", 0.75, 0.25, 0.75], ["O", "4d", 0.25, 0.25, 0.0532]], "relaxed_in": "r²SCAN", "starting_structure": "a calculated one from the Materials Project"}, "values": {"stable_charges": null, "transition_levels": null}, "ground_state": {"method": "r²SCAN", "program": "our DFT code", "energy_above_hull_meV_per_atom": 27, "magnetic_order": "none"}, "notes_on_the_results": {"notes": ["The defect's levels aren't settled, since at a charge of +2 the whole cell rearranged. Started from the same rearrangement, the perfect supercell gains nothing that matters in PBEsol, so the rearrangement is the defect's own, and reaches too far for this cell. The study goes on without counting those runs of the defect, so none of the numbers below is settled.", "VASP then relaxed the perfect cell and eleven of the defect's structures in HSE06, on the same lattice. The perfect cell's atoms hardly moved. The valence-band top is the perfect cell's highest level, moved by r²SCAN's step from its k-point to the true top. The gap of 5.72 eV is HSE06's by our DFT code on r²SCAN's structure, plus the 0.01 eV by which relaxing widened it at the cell's k-point.", "As the Fermi level rises through the gap, the defect's charge goes from +5 to +3, then −1, then −3. (+5/+3) lies 3.54 eV above the valence-band top and 2.17 eV below the conduction-band bottom. It takes more than one electron at once (negative U), and there the charge +4 lies 1.69 eV higher. (+3/−1) lies 4.10 eV above the valence-band top and 1.62 eV below the conduction-band bottom. It takes more than one electron at once (negative U), and there the charge +2 lies 0.48 eV higher, +1 lies 0.40 eV higher and 0 lies 1.00 eV higher. (−1/−3) lies 4.27 eV above the valence-band top and 1.44 eV below the conduction-band bottom. It takes more than one electron at once (negative U), and there the charge −2 lies 0.39 eV higher.", "Counting from the valence-band top, the study from r²SCAN's energies, in HSE06's gap of 5.71 eV on r²SCAN's structure, has (+5/+3) at 3.48 eV; (+3/−1) at 4.06 eV; (−1/−3) at 4.21 eV.", "At a charge of −3, it has 5 Zr at 2.44 to 2.75 Å and 8 O at 2.51 to 2.97 Å, and one O atom has moved 1.3 Å away from it. At a charge of −1, it has 1 O at 1.73 Å, and 2 O atoms have moved 1.0 to 1.2 Å off their sites. At a charge of +3, it has 3 O at 1.56 to 1.62 Å, and one Zr atom has moved 1.7 Å away from it. At a charge of +5, it has 4 O at 1.54 Å.", "The defect's own relaxation in HSE06 gained 0.02 eV at +5, 0.02 eV at +4, 0.02 eV at +3, 0.03 eV at +2, 0.03 eV at +1, 0.02 eV at 0, 0.03 eV at −1, 0.03 eV at −2 and 0.03 eV at −3.", "At a charge of −3 the defect can capture a hole from the valence-band top, which frees 3.88 eV. Its luminescence isn't settled, since its levels aren't, so these numbers are only for information. The atoms then move, by 3.2 amu^½ Å in mass-weighted distance, and give 1.40 eV to phonons, so the emission peaks at 2.48 eV. Of that relaxation, 0.45 eV is the correction for the cell's size, mostly for the ions' polarisation beyond it. The motion and its forces are only those within the cell. By the forces that set off that motion, the phonons' mean energy is 42 meV, and so the Huang–Rhys factor is 33. That makes the band 0.57 eV wide at half its height in the cold, and 0.70 eV at 300 K. The two states' parabolas cross 1.1 eV up, which is the classical barrier to capture without light. Any error in HSE06's gap passes into these energies. This capture is at the level (−2/−3), 3.88 eV above the valence-band top and 1.83 eV below the conduction-band bottom. That isn't among the levels above, since the state at a charge of −2 misses being stable by 0.39 eV where it comes nearest. In that state, with one unpaired electron and 47% of the atoms' spin on one O and one P, it has 1 O at 1.98 Å, and one O atom has moved 1.0 Å away from it.", "At a charge of +2 and −1 at least one starting structure didn't settle, or rearranged the whole cell, and is left out. At a charge of +5 the correction for the cell's size is 2.4 eV. It takes the charge as a point, and hasn't been tested here at so high a charge, so what rests on that state is less sure than usual.", "These further numbers aren't settled. Another state at a charge of +2 isn't counted, since the whole cell rearranged before the hybrid's own relaxation. If it is counted, then by HSE06's own states, at +5, +4, +3, +2, +1, 0, −1, −2 and −3, the uncounted state at a charge of +2 misses being stable by 0.55 eV.", "No functional gave this defect settled charges or levels, so there are none to compare.", "Across a series of dopants between the atoms in this crystal, r²SCAN, HSE06 and DD-RSH-CAM mostly agree on the trend of the levels that all three give as values. Among 11 dopants, 33 pairs of those levels have the same charges and lie at least 5% of the gap apart in some functional, and all three put 28 of these pairs in the same order. That leaves out any level that one of them doesn't settle, on which they may agree less. On whether a dopant can turn positive, negative, both or neither anywhere in the gap, they agree for 10 of the 11 whose stable charges all three give.", "The remaining notes are on the crystal's structure and ground state.", "The crystal lies 27 meV per atom above another structure of this formula, a measured one (COD 2300296) in space group P2_1/c."]}, "run_times": {"this_property": ["Our DFT code, r²SCAN single point (6 atoms, 150 k-points): 6 s on 4 vCPUs (Intel Xeon).", "Our DFT code, HSE06 single point with band energies (6 atoms, 72 k-points, bands at 4 k-points): 11 s on 16 vCPUs (AMD EPYC).", "Our DFT code, r²SCAN single point with band energies (6 atoms, 256 k-points, bands at 4 k-points): 9 s on 4 vCPUs (Intel Xeon).", "Our DFT code, r²SCAN DFPT Γ-point phonons, permittivity and Born charges with their ground state (6 atoms, 150 k-points, further k-points of its own for the field's response): 19 s on 4 vCPUs (AMD EPYC).", "pydefect, finite-size charge corrections, 57 runs: 1 to 6 s each on 4 vCPUs (AMD EPYC), summing to 2.7 min.", "Its runs, timed or not, include those on the perfect crystal, and the semilocal search for the defect's structures."]}}